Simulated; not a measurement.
{"formula": "Li(NH3)BH4", "space_group": "Pnma", "property": "electric field gradients and quadrupole couplings", "method": {"name": "r²SCAN+rVV10", "program": "dft", "known_error": "In our tests on 74 crystals, 83 quadrupole couplings of various elements lay typically 10% from the measured ones, and within 25% four times in five, though small ones can be far off."}, "notes": ["The gradients are for atoms at rest. Vzz is the tensor's principal value of largest size. A coupling is the size of eQVzz/h, for the isotope's tabulated quadrupole moment Q (Stone, IAEA, INDC(NDS)-0833, 2021). A site's number counts its element's sites in the structure's order.", "Our tests had no ²H, and no ¹⁴N in a molecule. Where water or a CH₃, NH₃ or NH₄ group turns, a measured coupling is an average, and can be far smaller.", "The remaining notes are on the crystal's structure and ground state.", "The gap in r²SCAN+rVV10 is typically 20 to 30% too narrow, by our tests."], "values": {"sites": {"Li": {"Vzz_1e21_V_per_m2": -0.2, "asymmetry": 0.04, "isotope": "7Li", "quadrupole_coupling_size_MHz": 0.196, "highest_NQR_line_MHz": 0.098}, "B": {"Vzz_1e21_V_per_m2": 0.177, "asymmetry": 0.58, "Vzz_axis": "at 80° to the line to its nearest atom, an H", "isotope": "11B", "quadrupole_coupling_size_MHz": 0.174, "highest_NQR_line_MHz": 0.092}, "N": {"Vzz_1e21_V_per_m2": -7.38, "asymmetry": 0.02, "isotope": "14N", "quadrupole_coupling_size_MHz": 3.65, "highest_NQR_line_MHz": 2.75}, "H1": {"Vzz_1e21_V_per_m2": 1.73, "asymmetry": 0.14, "isotope": "2H", "quadrupole_coupling_size_MHz": 0.119, "highest_NQR_line_MHz": 0.094}, "H2": {"Vzz_1e21_V_per_m2": 3.64, "asymmetry": 0.09, "isotope": "2H", "quadrupole_coupling_size_MHz": 0.252, "highest_NQR_line_MHz": 0.195}, "H3": {"Vzz_1e21_V_per_m2": 1.66, "asymmetry": 0.01, "isotope": "2H", "quadrupole_coupling_size_MHz": 0.115, "highest_NQR_line_MHz": 0.086}, "H4": {"Vzz_1e21_V_per_m2": 3.59, "asymmetry": 0.1, "isotope": "2H", "quadrupole_coupling_size_MHz": 0.248, "highest_NQR_line_MHz": 0.192}, "H5": {"Vzz_1e21_V_per_m2": 1.86, "asymmetry": 0.11, "isotope": "2H", "quadrupole_coupling_size_MHz": 0.128, "highest_NQR_line_MHz": 0.1}}}, "structure": {"cell": {"a": 5.673, "b": 4.392, "c": 14.001}, "sites": [["Li", "4c", 0.1235, 0.25, 0.0737], ["B", "4c", 0.0785, 0.25, 0.8998], ["N", "4c", 0.4235, 0.25, 0.15], ["H", "4c", 0.2629, 0.25, 0.9454], ["H", "4c", 0.3876, 0.25, 0.2212], ["H", "4c", 0.408, 0.25, 0.5459], ["H", "8d", 0.0291, 0.0666, 0.3616], ["H", "8d", 0.0714, 0.0261, 0.8487]], "relaxed_in": "r²SCAN+rVV10", "starting_structure": "a calculated one from the Materials Project"}, "ground_state": {"method": "r²SCAN+rVV10", "program": "dft", "energy_above_hull_meV_per_atom": 0, "magnetic_order": "none"}, "notes_on_the_results": {"notes": ["By Löwdin's projections, B's p orbital along the axis of Vzz holds 0.94 electrons, and the two across it 0.98 each on average. These counts move charge from anions to cations, so they compare only between sites with like neighbours, and to about 0.03 electron. In our tests an imbalance of under 0.2 electron followed the gradient poorly."]}, "run_times": {"this_property": ["r²SCAN+rVV10 single point with electric field gradients (40 atoms, 112 k-points): 7 s on 16 vCPUs (AMD EPYC).", "r²SCAN+rVV10 single point (40 atoms, 112 k-points): 10 s on 16 vCPUs (AMD EPYC).", "Together these used 4.5 vCPU-minutes."]}}